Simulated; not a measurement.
{"formula": "CrMnGaN", "space_group": "P-3m1", "property": "Bader charges", "method": {"name": "r²SCAN, with Bader's analysis of the density", "program": "our DFT code", "known_error": "In our tests on over 100 crystals, our DFT code's and VASP's mean charges of an element differed by 0.01 e in the median, and by about 0.3 e at most, in perchlorates, where our DFT code's match a calculation with all the electrons."}, "notes": ["Sites are numbered by element in the order of the structure's list, and are given only where an element's atoms differ by 0.05 e or more.", "A Bader charge is not an oxidation state: in a salt it's usually smaller, and in an alloy it also counts how the atoms share the space.", "Our own script averages the atoms' charges, and gives any maximum of the density on a bond between two like atoms of a non-metal or metalloid to those atoms.", "Electrons between the atoms, as in an electride, count as an atom's unless the density has a maximum there.", "The remaining notes are on the crystal's structure and ground state.", "r²SCAN can give a metal moments that are too large, or that the real one lacks, and can choose the wrong order."], "caution": "The crystal's structure or ground state is in some doubt; see the notes after the results.", "structure": {"cell": {"a": 2.898, "c": 12.883}, "sites": [["Cr", "2d", "1/3", "2/3", 0.0897], ["Mn", "2d", "1/3", "2/3", 0.4109], ["Ga", "2d", "1/3", "2/3", 0.7494], ["N", "1a", 0, 0, 0], ["N", "1b", 0, 0, 0.5]], "relaxed_in": "r²SCAN", "starting_structure": "a calculated one from the Open Quantum Materials Database"}, "values": {"mean_charges_e": {"Cr": 1.06, "Mn": 0.95, "Ga": -0.44, "N": -1.56}, "charges_of_unlike_sites_e": {"N1": -1.59, "N2": -1.53}, "mean_basin_volumes_Å3": {"Cr": 10.0, "Mn": 10.1, "Ga": 16.9, "N": 9.8}}, "ground_state": {"method": "r²SCAN", "program": "our DFT code", "energy_above_hull_meV_per_atom": 121, "magnetic_order": "antiferromagnetic"}, "notes_on_the_results": {"notes": ["The remaining notes are on the crystal's structure and ground state.", "In its magnetic order, a distortion strains the crystal by up to 2.6% and shifts atoms by up to 0.04 Å, which is averaged out in the structure that is given."]}, "run_times": {"this_property": ["Our DFT code, r²SCAN single point with Bader charges (16 atoms, 648 k-points, spin-polarised): 81 s on 16 vCPUs (AMD EPYC)."]}}